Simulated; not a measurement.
{"formula": "K3Sb", "space_group": "Fm-3m", "property": "point defect", "of": {"defect": "N on Sb's site"}, "method": {"name": "r²SCAN+rVV10 supercell at one k-point, searched from several starting structures in PBEsol, corrected for its size, and set against HSE06's band edges", "program": "VASP 6.6.1, with our DFT code for the band edges and the permittivity, and pydefect 0.10.1 for the correction"}, "notes": ["Charges from +2 to −4 were calculated, in a supercell of 48 atoms whose images lie 11.9 Å apart. There, at one mean-value k-point, away from Γ, VASP relaxed 24 defect structures with PBEsol, and then, with r²SCAN+rVV10, the best at each charge that the defect held. A relaxation stops, often at its first step in the second functional, once it is predicted to gain under 4 meV more in the first or 8 meV in the second, and that gain is counted. One that runs out of steps may have up to 50 meV left. The size correction (after Kumagai and Oba) uses a static permittivity of 14.3.", "The band edges are HSE06's, by our DFT code, 1.5 eV apart. Aligned by the mean electrostatic potential, HSE06's valence-band top lies 0.19 eV below r²SCAN+rVV10's, and its conduction-band bottom 0.11 eV below r²SCAN+rVV10's, whose gap is 1.39 eV with the supercell's settings. These values leave out spin–orbit coupling, which narrows the ground state's gap by 0.13 eV. Unless it is said below, a deep level stays put while those edges move, so its depth changes by that edge's shift.", "An electron that might trap itself beside it wasn't sought. Only the nearest neighbours are listed, so longer bonds may be left out.", "The remaining notes are on the crystal's structure and ground state.", "The gap in r²SCAN+rVV10 is typically 20 to 30% too narrow, by our tests.", "With spin–orbit coupling a gap in r²SCAN+rVV10 is usually too narrow, so it needn't be nearer the real one than the gap without."], "caution": "Some of these results are doubtful; see the notes after them.", "structure": {"cell": {"a": 8.382}, "sites": [["K", "4a", 0, 0, 0], ["K", "8c", 0.25, 0.25, 0.25], ["Sb", "4b", 0.5, 0.5, 0.5]], "relaxed_in": "r²SCAN+rVV10", "starting_structure": "a measured one from the Crystallography Open Database"}, "values": {"stable_charges": null, "transition_levels": null, "formation_energy_with_fermi_level_at_valence_band_top_eV": null, "formation_energy_with_fermi_level_in_mid_gap_eV": null}, "ground_state": {"method": "r²SCAN+rVV10", "program": "our DFT code", "energy_above_hull_meV_per_atom": 0, "magnetic_order": "none"}, "notes_on_the_results": {"notes": ["The defect's levels aren't settled, since at a charge of +2, 0, −2, −3 and −4 the whole cell rearranged.", "The study goes on without counting those runs of the defect, so none of the numbers below is settled. That leaves no calculated state at a charge of 0, −3 and −4, though one there may be stable. It may lie far lower, so any formation energy below may be far too high, and any charge beyond those that were calculated is a guess. The perfect crystal itself may gain by the distortion that one of the defect's states sets off. As the Fermi level rises through the gap, the defect's charge goes from +1 to −1. (+1/−1) isn't settled: at a charge of 0, a state that holds its electron may be missing. Whatever that state's energy, the charges +1 and −1 cross 1.27 eV above the valence-band top and 0.20 eV below the conduction-band bottom, so the donor level is at least that deep. The charge of −1 may not be stable at all, since the state at a charge of 0 may lie lower.", "At a charge of −1, with one unpaired electron and 65% of the atoms' spin on one N, it has 7 K at 2.47 to 4.37 Å, where Sb had 14 K at 3.63 to 4.19 Å (of which 7 K are now 4.83 to 6.42 Å away), and lies 1.9 Å off the site, and 2 K atoms have moved 2.7 to 3.1 Å towards the defect's site. At a charge of +1, with one unpaired electron and 81% of the atoms' spin on one N, it has 5 K at 2.66 to 2.80 Å, where Sb had 14 K at 3.63 to 4.19 Å (of which 9 K are now 4.61 to 6.00 Å away), and lies 1.5 Å off the site, and one K atom has moved 0.7 Å towards the defect's site.", "Formation energy, not settled: 3.32 eV with the Fermi level in mid-gap (2.58 eV at the valence-band top and 3.65 eV at the conduction-band bottom), under the conditions of growth that favour the defect most, with chemical potentials, counted from the elements at 0 K, of −1.03 eV for N and −2.20 eV for Sb, in equilibrium with elemental K and N₂ gas at 1000 K and 1 bar.", "At a charge of +2, +1, 0, −2, −3 and −4 at least one starting structure didn't settle, or rearranged the whole cell, and is left out.", "These further numbers aren't settled. States at a charge of +2, 0, −2, −3 and −4 aren't counted, since the whole cell rearranged. If they are counted, then by r²SCAN+rVV10's own states, at +2, +1, 0, −1, −2, −3 and −4, (+2/+1) lies 0.40 eV above the valence-band top, (+1/0) lies 0.39 eV below the conduction-band bottom, (0/−1) lies 0.01 eV below the conduction-band bottom, the uncounted state at a charge of −2 misses being stable by 0.60 eV, the uncounted state at a charge of −3 misses being stable by 1.69 eV and the uncounted state at a charge of −4 misses being stable by 2.68 eV. A carrier in a wide orbital is counted from its band edge there, and moves with it from r²SCAN to HSE06. The energy of so spread an electron depends on the cell. At its one k-point, the perfect crystal's lowest empty level lies 0.73 eV above the conduction-band bottom.", "Another form of this crystal is 1 meV per atom lower, so this one may be unstable to a distortion that this supercell can't hold."], "on_the_method": {"known_error": "This sort of defect wasn't checked systematically, but donors' levels deeper than 0.1 eV were 0.4 eV from measured ones on average, and anion vacancies' 0.6 eV; formation energies were 0.5 eV off for Schottky and Frenkel pairs, nearly all in halides, and a like calculation of neutral oxygen vacancies was 0.8 eV off."}}, "run_times": {"this_property": ["Our DFT code, r²SCAN single point, 2 runs (4 atoms): 6 s (4×4×4 k-mesh) and 6 s (7×7×7 k-mesh) on 4 vCPUs (AMD EPYC).", "Our DFT code, r²SCAN single point with band energies, 2 runs (4 atoms, 4×4×4 k-mesh): 5 s (bands at 2 k-points) and 7 s (bands at 32 k-points) on 4 vCPUs (AMD EPYC).", "Our DFT code, HSE06 single point (4 atoms, 5×5×5 k-mesh): 11 s on 16 vCPUs (AMD EPYC).", "Our DFT code, r²SCAN single point with band energies (4 atoms, 5×5×5 k-mesh, bands at 4 k-points): 5 s on 4 vCPUs (AMD EPYC).", "Our DFT code, r²SCAN DFPT Γ-point phonons, permittivity and Born charges with their ground state (4 atoms, 6×6×6 k-mesh, further k-points of its own for the field's response): 28 s on 4 vCPUs (AMD EPYC).", "pydefect, finite-size charge corrections, 32 runs: 2 to 3 s each on 4 vCPUs, summing to 66 s.", "Its runs, timed or not, include those on the perfect crystal, and any on an element, but not those behind its hull of competing phases."]}}